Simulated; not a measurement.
{"formula": "Zn3BeO4", "space_group": "Pmn2_1", "property": "self-trapping of a carrier as a small polaron", "of": {"carrier": "hole"}, "method": {"name": "r²SCAN supercell at one k-point, searched from several distortions in PBEsol, with the carrier's self-interaction avoided by taking its energy from an orbital of the distorted, neutral cell and its forces from a run with a twentieth of it", "program": "VASP 6.6.1, with our DFT code for the permittivities", "known_error": "In 34 cases in oxides and halides, of which only three were free holes, it agreed with measurement on whether a carrier traps itself."}, "notes": ["Only a few of the crystal's bonds and sites were distorted, so a trap elsewhere isn't ruled out.", "The remaining notes are on the crystal's structure and ground state.", "The gap of an oxide of Zn, Cd, In or tetravalent Sn in r²SCAN is often half the real one."], "caution": "The crystal's structure or ground state is in some doubt; see the notes after the results.", "structure": {"cell": {"a": 6.163, "b": 5.35, "c": 5.011}, "sites": [["Zn", "2a", 0, 0.1536, 0], ["Zn", "4b", 0.2476, 0.3283, 0.4979], ["Be", "2a", 0, 0.8273, 0.4966], ["O", "2a", 0, 0.1199, 0.6066], ["O", "2a", 0, 0.8229, 0.1689], ["O", "4b", 0.2231, 0.6817, 0.6047]], "relaxed_in": "r²SCAN", "starting_structure": "a calculated one from the Alexandria database"}, "values": {"trapping_energy_eV": 0.0}, "ground_state": {"method": "r²SCAN", "program": "our DFT code", "energy_above_hull_meV_per_atom": 23, "magnetic_order": "none"}, "notes_on_the_results": {"notes": ["The supercell has 64 atoms, and its images lie 9.6 Å apart. In that cell, at one mean-value k-point, away from Γ, VASP relaxed six starting distortions with PBEsol, in which none bound the hole, and then the likeliest of them with r²SCAN. In r²SCAN, at that k-point, the undistorted cell's highest filled orbital is 68% on O and 31% on Zn, counting only what lies within spheres about the atoms.", "No self-trapped hole was found. From the likeliest starting structure it spread too far to count as localised in both functionals, even when the forces that it exerts on the atoms were artificially increased. So the trapping energy is given as 0. A large polaron, wider than the cell, isn't ruled out.", "A starting distortion around a single atom was calculated for O and Zn, and for no other element. A lower state may have been missed, since the starting structures covered two of the three sites of O. The valence-band top is mixed with Zn's 3d levels, which r²SCAN puts too high. That favours a free hole, so a hole that would trap itself may have been missed.", "The remaining notes are on the crystal's structure and ground state.", "Learned potentials relaxed some other structures of this formula and put them higher, and DFT didn't calculate them, so one may still be lower."]}, "run_times": {"this_property": ["Our DFT code, r²SCAN single point (16 atoms, 72 k-points): 12 s on 4 vCPUs (AMD EPYC).", "Our DFT code, r²SCAN DFPT Γ-point phonons, permittivity and Born charges with their ground state (16 atoms, 96 k-points, further k-points of its own for the field's response): 62 s on 16 vCPUs (AMD EPYC).", "pydefect, finite-size charge corrections, 4 runs: 3 s each on 4 vCPUs (AMD EPYC), summing to 12 s."]}}